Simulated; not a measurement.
{"fragment": "HI", "formula": "HI", "covered_by": "Me-amd*, 4 in the cell, or 2.5 a nm²", "abbreviations": {"Me-amd": "N,N'-dimethylacetamidinate, C4H9N2"}, "face": "Ir(111)", "about": "Part of a network of reactions for the thermal atomic layer deposition of Ir on itself. The slab was cut from the crystal at rev-vdW-DF2's lattice (a = 3.859 Å), and is 11.1 Å thick, with its lowest 67% of atoms held. In rev-vdW-DF2's tests of this slab with Cl, CO and an adatom, a finer k-mesh than the energies' moved an energy of adsorption by up to 0.02 eV (1.0%), a wider cell (where the site was the same) by 0.05 eV (2.3%), and more held layers by 0.06 eV (2.9%), where the percentages are of those energies' mean size.", "method": "Plane-wave PAW DFT in our DFT code. rev-vdW-DF2 made the structures and vibrations, from starts that learned potentials proposed, and r²SCAN+rVV10, optB88-vdW and RPBE are single points on those structures. optB88-vdW is close kin to rev-vdW-DF2, so their agreement shows little. RPBE has no dispersion, so it binds large fragments too weakly, to the slab and to each other. A star marks what is adsorbed. Energies are electronic, with no zero-point energy unless they say so. PET-MAD ran with D3 dispersion. The slab is Ir150, with its lowest 100 atoms held, in a cell of 1.61 nm² by 30 Å, with a dipole correction. Its k-mesh is 2×2 shifted for structures and 3×3 shifted for energies, which are extrapolated from a Gaussian smearing of 0.2 eV. Each energy had a search for lower electronic states. rev-vdW-DF2's also tested for a magnet, and the other methods have spin only where it found one. In a bond or a structure the slab's atoms are marked (s) and the layer's (l), and z is from the slab's highest atom under the layer alone. Atoms count as bonded within 1.22 times the sum of their covalent radii plus 0.1 Å, and hollows of different stacking aren't told apart. Wavenumbers are with the slab held still, so by the reduced mass the stretch of a bond to one of its atoms is too low, by up to about half where that atom is much the lighter. The layer is held still too, so the stretch of a heavy atom's bond to one of its light atoms can be several times too low. The layer's copies are spectators, and whatever the equation names is added to them. Every structure has that same count, which stay whole on the slab but are arranged anew, and its energy is taken against the layer alone, as its own search arranged it, which needn't be the lowest way. What is added can squeeze the spectators into the rest of a small cell, which can cost more than on a wide face at this coverage. Only a metal atom that is added, bare or in a complex, may bond to spectators, and not if one of its ligands is their like. Any other bond to one counts as another species, and so as another step. Whether such a layer would form, or last at a process's temperature, isn't tested here.", "the_layer_alone_in_rev-vdW-DF2": {"copies_by_their_bonds": {"N to 1 Ir (×2)": 4}}, "known_errors": ["Against 9 binding energies of H, O and small molecules on Ru, Rh and Ir, derived from measurements, the mean absolute error was 0.33 eV (29% of the mean size) in rev-vdW-DF2, 0.49 (43%) in r²SCAN+rVV10, 0.33 (29%) in optB88-vdW and 0.29 (25%) in RPBE. In rev-vdW-DF2, all of them were too strong. RPBE's error is mostly that of NH₃ and two alkanes, which it binds too weakly or not at all. In rev-vdW-DF2, 7 differences between them of over 0.2 eV (0.61 on average) were 25% off, and 100% had the right sign. So rev-vdW-DF2 missed our pass mark (0.2 eV and 25%, with differences under 50% off and 85% right in sign). Trends between faces are barely tested. No measured case had a halogen, a precursor or a large ligand, or was on Mo or a compound.", "That check is of clean faces. Among spectators only two values were checked, water's binding among O on Ru and CO's barrier to burning among O on Rh (with 0.44 of a layer, against the measured 0.5), and the mean absolute error was 0.18 eV (20% of the mean size) in rev-vdW-DF2, 0.33 (37%) in r²SCAN+rVV10, 0.18 (21%) in optB88-vdW and 0.27 (30%) in RPBE. These are too few for a pass.", "A lower arrangement may exist. A fragment that is no step's reactant has seldom had such a start.", "Of 161 random states and tops on covered faces, a search twice as long from another seed found one lower by over 0.1 eV for 29 (18%), by 1.12 eV at most, and only a higher one for 25. It found one for 1 of the 2 that had none.", "In 14 random cases with no spin in the narrower cells, VASP's r²SCAN+rVV10 gave the saddles' heights over their two ends within 0.008 eV of this program's on average (1.0% of their mean size), and 0.04 eV at worst."], "search": "The learned potential PET-MAD relaxed 56 starts, and then 32 changes to the lowest. Some were set aside, as it broke up (28 starts); it bonded to a spectator (2 starts). Another learned potential relaxed the lowest again. DFT relaxed 4 of the proposed structures.", "reaction": "HI(g) → HI*", "its_energy_eV": {"covered": {"rev-vdW-DF2": -0.63, "r²SCAN+rVV10": -0.67, "optB88-vdW": -0.72, "RPBE": 0.01, "range": "0.73 eV, 144% of their mean size (0.09 eV without RPBE)", "signs": "too near zero to tell"}, "clean": {"rev-vdW-DF2": -0.71, "r²SCAN+rVV10": -0.86, "optB88-vdW": -0.7, "RPBE": -0.08}}, "rise_from_the_clean_face_eV": {"rev-vdW-DF2": 0.08, "r²SCAN+rVV10": 0.19, "optB88-vdW": -0.02, "RPBE": 0.1, "range": "0.21 eV, of values near zero (0.21 eV without RPBE)", "signs": "too near zero to tell"}, "in_rev-vdW-DF2": {"bonded": "no bond to the slab", "bonded_on_the_clean_face": "I to 1 Ir", "bonds_to_the_slab_Å": "none, and the nearest contact is 3.47 Å", "own_bonds_Å": {"I1–H2": 1.69}, "bader_charge_e": -0.07, "bader_charges_e": {"I1": 0.08, "H2": -0.15}, "work_function_eV": {"the_layer_alone": 3.1, "with_it": 3.21}, "wavenumbers_cm-1": "25 39 46 243 252 1833", "to_the_nearest_spectators_Å": ["I1–H(l) 3.34", "I1–H(l) 3.62", "I1–C(l) 3.75"], "structure_Å": "I1 0.00 0.00 3.10; H2 0.02 -0.03 4.79; H(l) -1.25 3.10 3.14; H(l) 1.99 -2.91 2.26; C(l) 3.49 1.32 2.68"}, "notes": ["Some of the clean face's values are from a cell of another width.", "HI* is bound differently on the clean face (I to 1 Ir), so the two faces' values are of unlike states."], "doubts": ["Some of these results are doubtful; see the notes after them."], "notes_on_the_results": {"doubts": ["In rev-vdW-DF2 2 of 4 starts of HI* on the clean face didn't stay as they were. The lowest of those became H* + I*, 1.78 eV below the given state, which may be short-lived."]}, "run_times": ["a search for a fragment's layers with the learned potential PET-MAD (270 atoms): 10,262 s on 16 vCPUs (AMD EPYC).", "anneals by molecular dynamics, and relaxations with a learned potential, and not DFT (210 atoms): 48 s on one shared H100.", "relaxations with a learned potential, and not DFT, 2 runs (210 to 212 atoms): 1 to 2 s each on one shared H100.", "rev-vdW-DF2 relaxation of a slab in our DFT code, 8 runs (210 to 212 atoms): 426 to 703 s each on 16 vCPUs (AMD EPYC, Intel Xeon).", "rev-vdW-DF2 single point on a slab in our DFT code, with a search for lower electronic states, 2 runs (210 to 212 atoms): 1,086 to 2,109 s each on 32 vCPUs (Intel Xeon).", "a search for a fragment's poses with the learned potential PET-MAD (152 atoms): 255 s on 16 vCPUs (AMD EPYC).", "a search for a fragment's poses among spectators with the learned potential PET-MAD (212 atoms): 991 s on 16 vCPUs (Intel Xeon).", "r²SCAN+rVV10 single point on a slab in our DFT code, with a search for lower electronic states, 2 runs (210 to 212 atoms): 612 to 814 s each on 32 vCPUs (Intel Xeon).", "optB88-vdW single point on a slab in our DFT code, with a search for lower electronic states, 2 runs (210 to 212 atoms): 190 to 194 s each on 32 vCPUs (AMD EPYC, Intel Xeon).", "RPBE single point on a slab in our DFT code, with a search for lower electronic states, 2 runs (210 to 212 atoms): 217 to 305 s each on 32 vCPUs (Intel Xeon).", "rev-vdW-DF2 single point on a slab in our DFT code, with a search for lower electronic states (210 atoms): 254 s on 16 vCPUs (Intel Xeon).", "rev-vdW-DF2 force constants of an adsorbate by finite differences in our DFT code (212 atoms): 1,415 s on 16 vCPUs (Intel Xeon)."]}